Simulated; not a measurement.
{"formula": "Tl3VS4", "space_group": "I-43m", "property": "spin–orbit splittings at the band edges", "method": {"name": "r²SCAN with spin–orbit coupling", "program": "dft", "known_error": "In our tests on 11 semiconductors with no atom heavier than tellurium, r²SCAN's split-off energies were typically 5% under the measured ones (in Carrier and Wei, arXiv:cond-mat/0403409), while its gaps are usually too narrow, and its spin splittings have had only one test against measurement (Sakano et al., arXiv:1205.3005)."}, "notes": ["The bands, and so the gap, were made self-consistent with spin–orbit coupling, with no atom moved.", "The remaining notes are on the crystal's structure and ground state.", "The gap in r²SCAN+rVV10 is typically 20 to 30% too narrow, by our tests."], "values": {"r²SCAN_gap_without_the_coupling_eV": 2.12, "r²SCAN_gap_with_the_coupling_eV": 2.1, "valence_top_at": "N", "conduction_bottom_at": "N", "valence_spin_splitting_meV": 0, "valence_spin_splitting_coefficient_α_eV_Å": 0.11, "conduction_spin_splitting_meV": 0, "conduction_spin_splitting_coefficient_α_eV_Å": 0.05}, "measured": ["Measured: band gap 1.8 eV.", "Measured: optical gap 1.8 eV (optical transmittance edge)."], "structure": {"cell": {"a": 7.503}, "sites": [["Tl", "6b", 0, 0.5, 0.5], ["V", "2a", 0, 0, 0], ["S", "8c", 0.1657, 0.1657, 0.1657]], "relaxed_in": "r²SCAN+rVV10", "starting_structure": "a measured one from the Crystallography Open Database"}, "ground_state": {"method": "r²SCAN+rVV10", "program": "dft", "energy_above_hull_meV_per_atom": 0, "magnetic_order": "none"}, "notes_on_the_results": {"notes": ["Without the coupling, neither edge is a threefold level that lies clear of the other bands, so no split-off energy is given.", "Spins at the valence edge: the band's two branches lie within 1 meV of each other. Near N they part by 2αk, with a linear coefficient α of 0.11 eV Å along [1 1 0] and next to nothing across it. The spins keep mostly to one axis, along [1 −1 0]. Their component along it makes up 99% of their squared length, with each direction of k weighted by its splitting squared. The points that are equivalent to it, or nearly, have other axes, and over them all the share is 33%. Rashba's pattern makes up 40% of the spins' squared length, with the same weights.", "Spins at the conduction edge: the band's two branches lie within 1 meV of each other. Near N they part by 2αk, with a linear coefficient α of 0.05 eV Å along [1 −1 0] and next to nothing across it. The spins keep mostly to one axis, along [1 1 0]. Their component along it makes up 95% of their squared length, with each direction of k weighted by its splitting squared. The points that are equivalent to it, or nearly, have other axes, and over them all the share is 33%. Rashba's pattern makes up 28% of the spins' squared length, with the same weights."]}, "run_times": {"this_property": ["r²SCAN single point, 2 runs (8 atoms): 3 s (4×4×4 k-mesh) and 6 s (6×6×6 k-mesh) on 4 vCPUs (AMD EPYC).", "r²SCAN single point with band energies, 2 runs (8 atoms, 4×4×4 k-mesh): 5 s (bands at 16 k-points) and 6 s (bands at 32 k-points) on 4 vCPUs (AMD EPYC).", "r²SCAN+SOC single point with band energies (8 atoms, 4×4×4 k-mesh, with a search for the band edges over many further k-points): 14 s on 16 vCPUs (AMD EPYC).", "Together these used 5.1 vCPU-minutes."]}}